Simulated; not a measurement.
{"material": "amorphous Al₀.₇Si₀.₃O₁.₂N₀.₃ on monolayer WSe₂", "family": "amorphous insulators on monolayer channels", "design": {"channel": "WSe2", "host": "Al", "guest": "Si", "share": 0.3, "nitrogen": 0.2}, "what": "one periodic stack of amorphous Al₀.₇Si₀.₃O₁.₂N₀.₃ and monolayer WSe₂, with two interfaces", "formula": "Al42W12H8N18O76Se24Si18", "method": "A stack is periodic, with one perfect trigonal prismatic sheet of 12 formula units between the two faces of a film of the insulator. The film was melted and quenched alone by the learned potential PET-MAD, with every mass set to 25 u, and four hydrogens on each face, which extra anions balance (two H₂O in an oxide). Restraints kept it within 21 Å, the anions apart, and each hydrogen on an anion near its face. That potential, with D3's dispersion, laid the sheet on the film and set the stack's height. Then r²SCAN+rVV10 relaxed its atoms for up to about eight steps at Γ, and r²SCAN at one other k-point lined up the sheet and the film's middle by the potentials at their atoms. The insulator's edges are medians over 6 cells of the glass alone, which PET-MAD quenched and r²SCAN relaxed. They are from PBE0 with 1/ε∞ of exact exchange, in one snapshot of PET-MAD's zero-point and 300 K vibrations. The sheet is cut from the 2H crystal, as r²SCAN+rVV10 relaxes that. Its edges are the free sheet's in HSE06, each moved as spin–orbit coupling moves r²SCAN's. The code is our DFT code, but for the crystal, the spin–orbit shifts and the glass's ε∞, which are VASP's.", "check_against_measurements": {"summary": "This method failed its check, against 20 barriers for holes by photoemission on MoS₂ and WS₂ of one or more layers. A change of insulator was 1.31 eV off (root mean square), where 0.5 was allowed and predicting no change gives 1.28. The values were 1.0 eV off, and the worst, one each of TiO₂ and ZnO, 2.5 eV. Three changes of channel on silica were 0.95 eV off, against 0.57. Six conduction edges by internal photoemission were from 0.4 eV too low to 1.4 eV too high. These figures are from before hydrogen was tethered to the anions in the melt. The channel's gap, which the barrier for electrons subtracts, is unchecked, as are the density, the permittivity and the bonds.", "properties": {}}, "caveats": ["The barriers rest on the dipoles of the film's faces, which the potential and the assumed amount of hydrogen set, and the standard errors leave that out. The potential feels no long-range field, and nothing keeps a film unpolarised. So a stack's barriers are for the film's middle, between faces whose own can differ by 2 eV. An insulator that is grown on a sheet may meet it quite differently, and its screening of the sheet's gap isn't included.", "A stack has a gap if r²SCAN gives it over 0.3 eV at its one k-point. The others are averaged in, and the mean is unsound if they are the majority.", "By our own rule, a cell is partly crystallised if its cations' strongest Bragg peak is over half a perfect crystal's. Glassy ones have 0.15 to 0.4 of it, and some lie between.", "The hybrid's gaps of these glasses can miss those of real films by about 2 eV either way. Silica's is 9.9 eV against a measured 8.9 (Afanas'ev and Stesmans, 2000).", "The quick quench leaves defects in some films, such as molecules of water, or silicon with under four anions."], "this_stack": {"electron_barrier_ev": -0.261, "hole_barrier_ev": 4.958, "r2scan_gap_at_one_k_point_ev": 0.256}, "mean_of_all_stacks": {"electron_barrier_ev": 1.328, "hole_barrier_ev": 3.376, "percent_with_a_gap": 93.75}, "partly_crystallised": false, "strongest_bragg_peak_of_the_cations": 0.177, "closest_pair_across_without_hydrogen": {"atoms": "Se–Al", "angstrom": 2.62}, "hydrogens_on_no_anion": 0, "oxygens_with_two_or_more_hydrogens": 0, "silicons_with_under_four_anions": 0, "quench_ps": 13.8, "structure_from_learned_potential": {"lattice_angstrom": [[11.424, 0.0, 0.0], [-5.712, 9.894, 0.0], [0.0, 0.0, 26.525]], "sites_fractional": [["W", 0.1459, 0.6641, 0.0579], ["Se", 0.8107, 0.3303, 0.9936], ["Se", 0.8122, 0.3289, 0.1199], ["W", 0.3126, 0.9965, 0.0577], ["Se", 0.9789, 0.6646, 0.9957], ["Se", 0.9789, 0.6614, 0.1211], ["W", 0.1457, 0.1627, 0.0577], ["Se", 0.8091, 0.8281, 0.0008], ["Se", 0.8138, 0.8317, 0.1226], ["W", 0.3126, 0.4959, 0.0586], ["Se", 0.9779, 0.161, 0.9951], ["Se", 0.9813, 0.1664, 0.1207], ["W", 0.4793, 0.8302, 0.0591], ["Se", 0.1471, 0.4976, 0.9954], ["Se", 0.1437, 0.4953, 0.1197], ["W", 0.4801, 0.33, 0.0577], ["Se", 0.1445, 0.995, 0.9954], ["Se", 0.1481, 0.9986, 0.1212], ["W", 0.6436, 0.6605, 0.0614], ["Se", 0.3124, 0.3304, 0.995], ["Se", 0.3132, 0.3283, 0.1199], ["W", 0.8122, 0.9994, 0.0596], ["Se", 0.4814, 0.6627, 0.9979], ["Se", 0.476, 0.6622, 0.1226], ["W", 0.6454, 0.163, 0.0571], ["Se", 0.3136, 0.8291, 0.9951], ["Se", 0.3118, 0.8304, 0.1209], ["W", 0.8118, 0.4963, 0.0578], ["Se", 0.4788, 0.1632, 0.9945], ["Se", 0.4798, 0.163, 0.1202], ["W", 0.9812, 0.8303, 0.0597], ["Se", 0.6455, 0.4997, 0.9966], ["Se", 0.6458, 0.493, 0.122], ["W", 0.9779, 0.329, 0.0568], ["Se", 0.6457, 0.9948, 0.9956], ["Se", 0.6452, 0.9988, 0.1215], ["O", 0.1958, 0.8962, 0.778], ["O", 0.61, 0.2769, 0.6701], ["O", 0.7897, 0.4987, 0.7911], ["Si", 0.4783, 0.4181, 0.7071], ["O", 0.992, 0.8985, 0.5494], ["Al", 0.5814, 0.6485, 0.7653], ["N", 0.6298, 0.538, 0.7275], ["Si", 0.3056, 0.4821, 0.4323], ["Al", 0.6633, 0.0673, 0.4003], ["O", 0.6845, 0.1335, 0.6097], ["Al", 0.7902, 0.3602, 0.8889], ["O", 0.1137, 0.3779, 0.6729], ["N", 0.9028, 0.7405, 0.7371], ["Si", 0.3145, 0.8825, 0.6768], ["O", 0.2255, 0.2402, 0.3057], ["N", 0.7038, 0.1856, 0.8629], ["Al", 0.2042, 0.3925, 0.7289], ["N", 0.7255, 0.547, 0.3259], ["Al", 0.3871, 0.0819, 0.3385], ["Al", 0.0275, 0.8345, 0.7878], ["Al", 0.3768, 0.7384, 0.5935], ["O", 0.4278, 0.2745, 0.746], ["Al", 0.7939, 0.7284, 0.3268], ["Al", 0.107, 0.4146, 0.6083], ["Al", 0.5216, 0.8698, 0.4971], ["Al", 0.949, 0.9207, 0.3945], ["O", 0.8105, 0.1088, 0.5311], ["O", 0.4958, 0.2145, 0.2935], ["N", 0.6125, 0.166, 0.7627], ["Al", 0.8757, 0.757, 0.5789], ["N", 0.2154, 0.6771, 0.8239], ["O", 0.8729, 0.4253, 0.5078], ["Al", 0.9729, 0.1978, 0.6816], ["O", 0.0579, 0.9247, 0.4447], ["Si", 0.812, 0.069, 0.4733], ["N", 0.8347, 0.1983, 0.433], ["O", 0.7196, 0.9343, 0.8527], ["Al", 0.5319, 0.8397, 0.6862], ["O", 0.9382, 0.4122, 0.6058], ["O", 0.3643, 0.7952, 0.4702], ["N", 0.1904, 0.5292, 0.4172], ["Si", 0.2083, 0.9559, 0.4263], ["O", 0.4892, 0.3229, 0.3783], ["Al", 0.6834, 0.518, 0.8362], ["N", 0.26, 0.0736, 0.3827], ["O", 0.0837, 0.22, 0.7389], ["O", 0.2, 0.4324, 0.795], ["O", 0.4749, 0.9476, 0.8237], ["Al", 0.2033, 0.1948, 0.372], ["Al", 0.9566, 0.0724, 0.7662], ["O", 0.8199, 0.1098, 0.7777], ["O", 0.5031, 0.7102, 0.6342], ["O", 0.6124, 0.0233, 0.2794], ["O", 0.7746, 0.7957, 0.3922], ["Si", 0.4089, 0.2769, 0.81], ["Si", 0.2559, 0.8174, 0.5008], ["O", 0.9915, 0.7252, 0.8426], ["O", 0.2279, 0.3665, 0.2218], ["O", 0.2132, 0.1669, 0.5111], ["O", 0.7225, 0.9189, 0.6012], ["O", 0.8984, 0.8323, 0.8951], ["Al", 0.1264, 0.6982, 0.5968], ["Si", 0.863, 0.4652, 0.564], ["O", 0.1883, 0.8137, 0.4021], ["Al", 0.8102, 0.8449, 0.845], ["O", 0.4565, 0.4863, 0.3044], ["O", 0.6507, 0.0033, 0.7006], ["O", 0.472, 0.6915, 0.8006], ["O", 0.3555, 0.0314, 0.6952], ["Al", 0.8212, 0.8311, 0.6984], ["Al", 0.5523, 0.4052, 0.3203], ["O", 0.1833, 0.3448, 0.572], ["O", 0.6497, 0.783, 0.7196], ["O", 0.7757, 0.3177, 0.3205], ["O", 0.4229, 0.3355, 0.5514], ["O", 0.9482, 0.6349, 0.5767], ["Al", 0.9256, 0.1821, 0.3729], ["Al", 0.3088, 0.5919, 0.8354], ["Al", 0.4966, 0.1729, 0.7162], ["N", 0.5393, 0.1109, 0.3782], ["O", 0.9596, 0.4529, 0.8739], ["O", 0.3687, 0.8154, 0.724], ["O", 0.2649, 0.3468, 0.4013], ["N", 0.2675, 0.9003, 0.3039], ["N", 0.4477, 0.1373, 0.5827], ["O", 0.0304, 0.3326, 0.345], ["Al", 0.2827, 0.4117, 0.2823], ["O", 0.2421, 0.4308, 0.8797], ["O", 0.3805, 0.4761, 0.7257], ["O", 0.4524, 0.1726, 0.8339], ["O", 0.2756, 0.9676, 0.4839], ["Al", 0.6178, 0.7817, 0.4061], ["O", 0.7145, 0.4562, 0.8898], ["Al", 0.3025, 0.8314, 0.7867], ["Si", 0.7245, 0.1326, 0.7345], ["O", 0.4622, 0.6079, 0.41], ["Al", 0.8075, 0.4611, 0.3542], ["N", 0.4379, 0.8964, 0.6336], ["Al", 0.5266, 0.3087, 0.6084], ["O", 0.2711, 0.8114, 0.561], ["O", 0.3196, 0.4478, 0.4908], ["O", 0.5059, 0.4308, 0.8256], ["Al", 0.0502, 0.0115, 0.5017], ["Si", 0.7872, 0.5636, 0.7375], ["O", 0.7002, 0.6917, 0.5697], ["Al", 0.4352, 0.6129, 0.3396], ["O", 0.9071, 0.0101, 0.7037], ["Al", 0.8576, 0.3735, 0.4444], ["N", 0.9521, 0.5366, 0.3992], ["O", 0.6992, 0.6837, 0.8202], ["O", 0.9786, 0.82, 0.3448], ["O", 0.4495, 0.3693, 0.6507], ["Al", 0.1054, 0.772, 0.3415], ["O", 0.9241, 0.025, 0.4684], ["N", 0.6531, 0.9318, 0.4489], ["Al", 0.8184, 0.1254, 0.8451], ["O", 0.2072, 0.5945, 0.6001], ["O", 0.4292, 0.7159, 0.8873], ["O", 0.252, 0.2356, 0.8244], ["O", 0.951, 0.9412, 0.8032], ["N", 0.1493, 0.7762, 0.6585], ["Si", 0.6158, 0.7604, 0.5873], ["O", 0.8809, 0.7774, 0.6449], ["Si", 0.5188, 0.043, 0.5919], ["Al", 0.9781, 0.7158, 0.6783], ["O", 0.0202, 0.0941, 0.3753], ["Si", 0.1622, 0.308, 0.8359], ["O", 0.4871, 0.2129, 0.4686], ["Al", 0.048, 0.6068, 0.8463], ["O", 0.1088, 0.6931, 0.4896], ["Si", 0.2831, 0.3312, 0.5333], ["O", 0.0038, 0.1969, 0.8445], ["O", 0.7122, 0.3631, 0.417], ["Al", 0.6768, 0.9239, 0.3044], ["Al", 0.389, 0.1693, 0.5224], ["Si", 0.5652, 0.1245, 0.8235], ["Al", 0.631, 0.1735, 0.3048], ["O", 0.7187, 0.4058, 0.5932], ["Al", 0.1184, 0.6378, 0.4291], ["O", 0.5501, 0.79, 0.3455], ["Al", 0.5385, 0.8376, 0.8424], ["Al", 0.7852, 0.3511, 0.6547], ["O", 0.5352, 0.9903, 0.5374], ["O", 0.7609, 0.8361, 0.2897], ["Si", 0.5502, 0.2514, 0.4135], ["O", 0.7661, 0.0454, 0.3541], ["O", 0.8571, 0.5245, 0.6886], ["O", 0.9325, 0.1665, 0.6181], ["O", 0.5013, 0.7468, 0.5449], ["N", 0.2668, 0.5449, 0.3145], ["Si", 0.1346, 0.492, 0.3541], ["N", 0.0487, 0.5847, 0.3495], ["Si", 0.7884, 0.082, 0.5908], ["O", 0.8426, 0.2533, 0.6983], ["H", 0.2487, 0.922, 0.2684], ["H", 0.3269, 0.8584, 0.2968], ["H", 0.2042, 0.4221, 0.2022], ["H", 0.1601, 0.1754, 0.2826], ["H", 0.2645, 0.417, 0.914], ["H", 0.9572, 0.759, 0.8725], ["H", 0.8649, 0.8129, 0.9295], ["H", 0.3931, 0.7369, 0.9168]]}, "structure_after_r2scan": {"lattice_angstrom": [[11.424, 0.0, 0.0], [-5.712, 9.894, 0.0], [0.0, 0.0, 26.525]], "sites_fractional": [["W", 0.1058, 0.6476, 0.0558], ["Se", 0.7745, 0.3139, 0.9916], ["Se", 0.7736, 0.3093, 0.1141], ["W", 0.279, 0.9809, 0.0549], ["Se", 0.9416, 0.6463, 0.9916], ["Se", 0.9395, 0.6439, 0.1196], ["W", 0.1018, 0.1429, 0.0541], ["Se", 0.768, 0.8149, 0.9995], ["Se", 0.7747, 0.8186, 0.1167], ["W", 0.2727, 0.4766, 0.0567], ["Se", 0.9455, 0.1446, 0.9845], ["Se", 0.9496, 0.1478, 0.1234], ["W", 0.4401, 0.8095, 0.0566], ["Se", 0.1058, 0.4763, 0.9941], ["Se", 0.1007, 0.4726, 0.1171], ["W", 0.4465, 0.3101, 0.0547], ["Se", 0.1079, 0.9763, 0.993], ["Se", 0.109, 0.9789, 0.1172], ["W", 0.6018, 0.633, 0.0585], ["Se", 0.275, 0.3116, 0.9928], ["Se", 0.2746, 0.3064, 0.1162], ["W", 0.7872, 0.0079, 0.0556], ["Se", 0.4407, 0.6413, 0.9961], ["Se", 0.4379, 0.6427, 0.1203], ["W", 0.5997, 0.1379, 0.0535], ["Se", 0.2758, 0.811, 0.9926], ["Se", 0.2748, 0.813, 0.1186], ["W", 0.7733, 0.4854, 0.0547], ["Se", 0.4399, 0.1441, 0.9897], ["Se", 0.4428, 0.1442, 0.1185], ["W", 0.9427, 0.808, 0.0561], ["Se", 0.6062, 0.4795, 0.9915], ["Se", 0.6072, 0.4722, 0.121], ["W", 0.9401, 0.2918, 0.054], ["Se", 0.6036, 0.9743, 0.991], ["Se", 0.6065, 0.9798, 0.1187], ["O", 0.1991, 0.8945, 0.7768], ["O", 0.6204, 0.2826, 0.6705], ["O", 0.7886, 0.4975, 0.7904], ["Si", 0.4858, 0.4237, 0.7067], ["O", 0.0044, 0.8998, 0.5492], ["Al", 0.5876, 0.6525, 0.7665], ["N", 0.6365, 0.5455, 0.7263], ["Si", 0.3173, 0.4877, 0.4334], ["Al", 0.6743, 0.0735, 0.4006], ["O", 0.6906, 0.1364, 0.6107], ["Al", 0.7891, 0.3574, 0.8943], ["O", 0.1207, 0.3811, 0.6736], ["N", 0.9093, 0.7433, 0.7386], ["Si", 0.3223, 0.8874, 0.6778], ["O", 0.2383, 0.2498, 0.3058], ["N", 0.7049, 0.185, 0.8639], ["Al", 0.2107, 0.3968, 0.73], ["N", 0.7368, 0.55, 0.3255], ["Al", 0.3979, 0.0871, 0.3383], ["Al", 0.0326, 0.8356, 0.7906], ["Al", 0.3861, 0.7429, 0.5944], ["O", 0.4361, 0.2799, 0.7455], ["Al", 0.8035, 0.7308, 0.3257], ["Al", 0.1154, 0.4179, 0.6095], ["Al", 0.5308, 0.8746, 0.4976], ["Al", 0.9614, 0.9237, 0.3918], ["O", 0.8179, 0.1246, 0.5318], ["O", 0.5087, 0.2227, 0.2946], ["N", 0.6171, 0.1659, 0.7629], ["Al", 0.8858, 0.7634, 0.5808], ["N", 0.2156, 0.6728, 0.823], ["O", 0.8835, 0.4317, 0.5084], ["Al", 0.9805, 0.1984, 0.6835], ["O", 0.0662, 0.932, 0.4442], ["Si", 0.8233, 0.0793, 0.475], ["N", 0.8454, 0.2054, 0.4331], ["O", 0.7245, 0.9361, 0.8534], ["Al", 0.541, 0.8448, 0.6881], ["O", 0.9461, 0.4158, 0.6069], ["O", 0.3739, 0.8021, 0.4702], ["N", 0.2023, 0.5348, 0.4182], ["Si", 0.2169, 0.962, 0.4263], ["O", 0.5005, 0.3301, 0.3788], ["Al", 0.6883, 0.5201, 0.8373], ["N", 0.2695, 0.0785, 0.382], ["O", 0.0918, 0.2247, 0.7397], ["O", 0.2115, 0.4351, 0.7959], ["O", 0.4779, 0.948, 0.8237], ["Al", 0.2141, 0.2017, 0.3717], ["Al", 0.9669, 0.081, 0.7713], ["O", 0.8243, 0.1127, 0.7794], ["O", 0.5144, 0.7181, 0.6348], ["O", 0.6223, 0.0288, 0.2807], ["O", 0.7869, 0.8004, 0.3926], ["Si", 0.416, 0.2806, 0.8098], ["Si", 0.2649, 0.8231, 0.5011], ["O", 0.9973, 0.7256, 0.8448], ["O", 0.2381, 0.3753, 0.2221], ["O", 0.2246, 0.1724, 0.5122], ["O", 0.7327, 0.9255, 0.5984], ["O", 0.8952, 0.8236, 0.8977], ["Al", 0.1351, 0.7024, 0.5977], ["Si", 0.8718, 0.4696, 0.5649], ["O", 0.1974, 0.8202, 0.4021], ["Al", 0.8143, 0.8453, 0.8475], ["O", 0.469, 0.4944, 0.3049], ["O", 0.6621, 0.0091, 0.6997], ["O", 0.4772, 0.6951, 0.8006], ["O", 0.3637, 0.0375, 0.6949], ["Al", 0.8302, 0.8374, 0.7012], ["Al", 0.5621, 0.4101, 0.3202], ["O", 0.1927, 0.349, 0.5729], ["O", 0.6572, 0.7883, 0.7207], ["O", 0.7881, 0.321, 0.3222], ["O", 0.4347, 0.3433, 0.5513], ["O", 0.9576, 0.6391, 0.5782], ["Al", 0.9359, 0.1866, 0.3734], ["Al", 0.3146, 0.5941, 0.8367], ["Al", 0.5051, 0.1782, 0.7165], ["N", 0.5503, 0.1177, 0.3787], ["O", 0.9587, 0.4489, 0.8759], ["O", 0.3769, 0.8199, 0.7244], ["O", 0.2765, 0.3513, 0.403], ["N", 0.28, 0.9056, 0.3033], ["N", 0.4572, 0.1432, 0.5829], ["O", 0.0435, 0.3376, 0.3468], ["Al", 0.296, 0.4219, 0.2812], ["O", 0.2439, 0.4292, 0.8812], ["O", 0.3861, 0.4798, 0.7246], ["O", 0.4564, 0.1737, 0.8325], ["O", 0.2831, 0.9725, 0.4839], ["Al", 0.6314, 0.7889, 0.407], ["O", 0.7176, 0.4573, 0.8903], ["Al", 0.3053, 0.8301, 0.788], ["Si", 0.7318, 0.1355, 0.7357], ["O", 0.474, 0.6135, 0.411], ["Al", 0.8181, 0.4655, 0.3545], ["N", 0.4454, 0.901, 0.6342], ["Al", 0.5389, 0.314, 0.6094], ["O", 0.2785, 0.8151, 0.5612], ["O", 0.3303, 0.455, 0.4921], ["O", 0.5115, 0.4352, 0.8246], ["Al", 0.061, 0.0169, 0.5027], ["Si", 0.7916, 0.5677, 0.738], ["O", 0.7103, 0.6966, 0.5707], ["Al", 0.4472, 0.6196, 0.3405], ["O", 0.9162, 0.0155, 0.7072], ["Al", 0.8689, 0.3811, 0.4449], ["N", 0.963, 0.5412, 0.3992], ["O", 0.7052, 0.6859, 0.8204], ["O", 0.9892, 0.823, 0.3435], ["O", 0.4592, 0.3734, 0.6503], ["Al", 0.1179, 0.7775, 0.3407], ["O", 0.9381, 0.0397, 0.473], ["N", 0.6659, 0.9393, 0.4501], ["Al", 0.8226, 0.1277, 0.8477], ["O", 0.2159, 0.5987, 0.6008], ["O", 0.433, 0.7164, 0.8865], ["O", 0.2592, 0.237, 0.8239], ["O", 0.956, 0.9414, 0.8054], ["N", 0.1574, 0.7805, 0.6593], ["Si", 0.6255, 0.7659, 0.5876], ["O", 0.8919, 0.7858, 0.6466], ["Si", 0.5257, 0.0463, 0.5926], ["Al", 0.9871, 0.7217, 0.6803], ["O", 0.0303, 0.0982, 0.3758], ["Si", 0.1705, 0.3099, 0.8367], ["O", 0.4966, 0.2178, 0.469], ["Al", 0.0515, 0.6039, 0.8495], ["O", 0.1183, 0.6986, 0.4891], ["Si", 0.294, 0.3373, 0.5342], ["O", 0.011, 0.1937, 0.8406], ["O", 0.7225, 0.3693, 0.4179], ["Al", 0.6874, 0.9294, 0.3047], ["Al", 0.3996, 0.177, 0.5231], ["Si", 0.5699, 0.1252, 0.824], ["Al", 0.6432, 0.1804, 0.3044], ["O", 0.7275, 0.4111, 0.5932], ["Al", 0.1308, 0.6447, 0.4289], ["O", 0.5617, 0.7968, 0.347], ["Al", 0.544, 0.8408, 0.8437], ["Al", 0.7968, 0.3575, 0.6571], ["O", 0.5414, 0.9927, 0.5383], ["O", 0.7709, 0.8408, 0.2907], ["Si", 0.5605, 0.2577, 0.414], ["O", 0.7768, 0.0498, 0.3549], ["O", 0.865, 0.5298, 0.6892], ["O", 0.9395, 0.1695, 0.6195], ["O", 0.5095, 0.7503, 0.5452], ["N", 0.2796, 0.5522, 0.3157], ["Si", 0.1476, 0.4972, 0.3548], ["N", 0.0623, 0.5908, 0.3511], ["Si", 0.7965, 0.0891, 0.5912], ["O", 0.8507, 0.2579, 0.6996], ["H", 0.2604, 0.926, 0.2678], ["H", 0.3397, 0.8638, 0.2965], ["H", 0.2132, 0.4244, 0.1994], ["H", 0.1759, 0.187, 0.2814], ["H", 0.2537, 0.4118, 0.9169], ["H", 0.9588, 0.7546, 0.875], ["H", 0.86, 0.8078, 0.932], ["H", 0.4096, 0.7259, 0.9207]]}, "definitions": "The barrier for holes is the channel's valence edge less the insulator's, and that for electrons is the insulator's conduction edge less the channel's. By our own rule, the glass's valence edge passes over one filled level for every 20 anions, which in oxides usually puts it 0.2 to 0.7 eV under the highest, and with nitrogen can put it further. Its conduction edge passes over up to as many empty levels that are spread over fewer than ten atoms.", "run_times": ["r²SCAN and HSE06 on the channel in our DFT code, 2 runs (3 to 12 atoms): 24 to 45 s each on 16 vCPUs (AMD EPYC, Intel Xeon).", "melt, quench and vibrations of the glass with PET-MAD, 6 runs (125 atoms): 2,406 to 3,298 s each on 4 vCPUs (AMD EPYC).", "r²SCAN relaxation of the glass in our DFT code, 6 runs (125 atoms): 117 to 375 s each on 16 vCPUs (AMD EPYC, Intel Xeon).", "levels of the glass in our DFT code, once with HSE06 and twice with dielectric-dependent PBE0, 6 runs (125 atoms): 243 to 320 s each on 16 vCPUs (AMD EPYC, Intel Xeon).", "melt and quench of the film with PET-MAD, 16 runs (162 atoms): 1,344 to 4,142 s each on 4 vCPUs (AMD EPYC, Intel Xeon).", "relaxation of the sheet on the film with PET-MAD and D3, 16 runs (198 atoms): 381 to 976 s each on 4 vCPUs (AMD EPYC).", "r²SCAN+rVV10 relaxation of the stack in our DFT code, 16 runs (198 atoms): 73 to 324 s each on 16 vCPUs (AMD EPYC, Intel Xeon)."]}